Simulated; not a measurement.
{"formula": "La", "space_group": "P6_3/mmc", "property": "the elastic constants, and the bulk, shear and Young's moduli", "method": {"name": "small strains, starting from the crystal as relaxed in LDA", "program": "our DFT code", "run_in": "LDA", "as_run": ["Our DFT code strained the relaxed crystal, in LDA."], "in_general": "The cell is strained slightly along each independent direction, its atoms are relaxed, and the elastic constants are read from the stresses, in the ground state's own method and magnetic order. The moduli are Hill's means for a dense polycrystal at 0 K. They say how a perfect crystal gives at first, and nothing of when it yields or breaks. Our DFT code, VASP or ABINIT gives the forces and stresses, and our own scripts fit the constants to them. Outside our DFT code they also relax the atoms, and they correct VASP's stress for its cutoff."}, "notes": ["Our DFT code strained the relaxed crystal, in LDA."], "structure": {"cell": {"a": 3.595, "c": 11.507}, "sites": [["La", "2a", 0, 0, 0], ["La", "2c", "1/3", "2/3", 0.25]], "relaxed_in": "LDA", "starting_structure": "a measured one from the Crystallography Open Database"}, "values": {"bulk_modulus_in_GPa": 30, "shear_modulus_in_GPa": 20, "Young's_modulus_in_GPa": 50}, "notes_on_the_results": {"notes": ["Elastic constants in GPa (atoms relaxed under strains of about 2%, x along a and y in the plane of a and b): C₁₁ = 60.4, C₁₂ = 20.8, C₁₃ = 9.9, C₃₃ = 69.3, C₄₄ = 17.2.", "A polycrystal, by Hill's mean: bulk modulus 30.1 GPa, shear modulus 20.4 GPa, Young's modulus 49.9 GPa, Poisson's ratio 0.22."]}, "run_times": {"this_calculation": ["Our DFT code, LDA relaxation in a fixed cell for the elastic constants, 4 runs (4 atoms, 3,087 k-points): from 4 s (1 step) to 38 s (4 steps) on 16 vCPUs, summing to 83 s."]}}